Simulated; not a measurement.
{"formula": "Al4SiC4", "space_group": "P6_3mc", "property": "point defect", "of": {"defect": "Si vacancy"}, "method": {"name": "r²SCAN supercell at one k-point, searched from several starting structures in PBEsol, corrected for its size, and set against HSE06's band edges", "program": "VASP 6.6.1, with our DFT code for the band edges and the permittivity, and pydefect 0.10.1 for the correction", "known_error": "This sort of defect wasn't checked systematically, but donors' levels deeper than 0.1 eV were 0.4 eV from measured ones on average, and anion vacancies' 0.6 eV; formation energies were 0.5 eV off for Schottky and Frenkel pairs, nearly all in halides, and a like calculation of neutral oxygen vacancies was 0.8 eV off."}, "notes": ["Charges from +2 to −4 were calculated, in a supercell of 126 atoms whose images lie 8.7 Å apart. There, at one mean-value k-point, away from Γ, VASP relaxed 46 defect structures with PBEsol, and then, with r²SCAN, the best at each charge that the defect held. A relaxation stops, often at its first step in the second functional, once it is predicted to gain under 4 meV more in the first or 8 meV in the second, and that gain is counted. One that runs out of steps may have up to 50 meV left. The size correction (after Kumagai and Oba) uses a static permittivity of 13.6 to 16.2 by axis.", "Aligned by the mean electrostatic potential, HSE06's valence-band top lies 0.50 eV below r²SCAN's, and its conduction-band bottom 0.03 eV below r²SCAN's, whose gap is 1.47 eV with the supercell's settings. Unless it is said below, a deep level stays put while those edges move, so its depth changes by that edge's shift.", "The remaining notes are on the crystal's structure and ground state.", "The gap in r²SCAN is typically 20 to 30% too narrow, by our tests."], "caution": "Some of these results are doubtful; see the notes after them.", "values": {"host_band_gap_eV": 1.94, "stable_charges": null, "transition_levels": [{"charges": "+2/+1", "above_valence_band_eV": 1.09, "below_conduction_band_eV": 0.85}, {"charges": "+1/0", "above_valence_band_eV": null, "below_conduction_band_eV": null}, {"charges": "0/-2", "above_valence_band_eV": null, "below_conduction_band_eV": null}, {"charges": "-2/-3", "above_valence_band_eV": null, "below_conduction_band_eV": null}, {"charges": "-3/-4", "above_valence_band_eV": 1.73, "below_conduction_band_eV": 0.21}], "formation_energy_with_fermi_level_at_valence_band_top_eV": {"+2": 3.24, "+1": 4.33, "0": null, "-1": 7.31, "-2": null, "-3": 9.54, "-4": 11.27}, "formation_energy_with_fermi_level_in_mid_gap_eV": null, "growth_for_these_energies": {"favours_the_defect": "most", "chemical_potentials_from_elements_at_0_K_eV": {"Si": -0.6}, "in_equilibrium_with": ["the phases into which the crystal would decompose, in its place", "elemental C", "solid SiC from the Materials Project"]}, "opposite_growth": {"chemical_potentials_from_elements_at_0_K_eV": {"Si": -0.09}, "in_equilibrium_with": ["the phases into which the crystal would decompose, in its place", "elemental Al", "solid Al₄C₃ from the Materials Project", "solid SiC from the Materials Project"], "adds_to_formation_energy_eV": 0.51}, "unpaired_electrons": {"+2": 0, "+1": 1, "0": 0, "-2": 0, "-3": 1, "-4": 0}}, "structure": {"cell": {"a": 3.276, "c": 21.689}, "sites": [["Al", "2a", 0, 0, 0], ["Al", "2b", "1/3", "2/3", 0.0849], ["Al", "2b", "1/3", "2/3", 0.3035], ["Al", "2b", "1/3", "2/3", 0.8956], ["Si", "2a", 0, 0, 0.1858], ["C", "2a", 0, 0, 0.1], ["C", "2a", 0, 0, 0.3488], ["C", "2b", "1/3", "2/3", 0.2132], ["C", "2b", "1/3", "2/3", 0.9836]], "relaxed_in": "r²SCAN", "starting_structure": "a measured one from the Crystallography Open Database"}, "ground_state": {"method": "r²SCAN", "program": "our DFT code", "energy_above_hull_meV_per_atom": 51, "magnetic_order": "none"}, "notes_on_the_results": {"notes": ["At a charge of −4, its 4 nearest C (at first 1.86 to 1.98 Å away) move about 0.3 Å outwards. At a charge of −3, with one unpaired electron and 49% of the atoms' spin on five C, its 4 nearest C (at first 1.86 to 1.98 Å away) move about 0.25 Å outwards. At a charge of +1, with one unpaired electron and 49% of the atoms' spin on two Si, one C atom nearby moves 2.6 Å, into the empty site, and then has 3 C at 1.44 to 1.58 Å. At a charge of +2, one C atom nearby moves 2.3 Å, into the empty site, and then has 3 C at 1.55 to 1.60 Å.", "At a charge of −2 it or the atoms near it can rearrange, but the best such structure that was found misses being stable by 0.37 eV where it comes nearest: one C atom nearby moves 2.3 Å, into the empty site, and then has 3 C at 1.64 to 1.70 Å and 1 Al at 1.99 Å.", "These energies put the crystal 51 meV per atom above its competing phases of other formulas, so it is taken as level with them, which narrows the chemical potentials' range or fixes them.", "The following capture's numbers are only for information, and aren't settled, since the energy of one of its two charges isn't. At a charge of −2 the defect can capture an electron from the conduction-band bottom, which frees 1.00 eV. Its luminescence isn't settled, since with the atoms held the charge of −3 didn't stay on the defect, so these numbers are only for information. The atoms then rearrange, by 14.1 amu^½ Å in mass-weighted distance, and give 1.29 eV to phonons, which is more than that, so it gives off no light. An atom moves by 1.5 Å or more, so that distance is too long if a like site lies nearer. By the forces that set off that motion, the phonons' mean energy is 23 meV, and so the Huang–Rhys factor is 56. The two states' parabolas cross 0.02 eV up, which is the classical barrier to capture without light. Any error in HSE06's gap passes into these energies. This capture is at the level (−2/−3), 0.94 eV above the valence-band top and 1.00 eV below the conduction-band bottom. That isn't among the levels above, since the state at a charge of −2 misses being stable by 0.37 eV where it comes nearest. In that state, one C atom nearby moves 2.3 Å, into the empty site, and then has 3 C at 1.64 to 1.70 Å and 1 Al at 1.99 Å.", "At a charge of −2 or above, the vacancy's holes can bond the anions around it in many ways. So further starting structures brought those anions together, or moved one towards the empty site. The most promising new structures, if any, were also relaxed in r²SCAN, and count where it finds them clearly lower. A still lower one isn't ruled out. That near the conduction-band bottom, and at so high a charge, (−3/−4) may not lie in the gap at all, given the error of the correction for the cell's size.", "The closed shell at a charge of 0 came out unstable beside a stable open one, from whose structure it wasn't started. So a lower form or spin of it may have been missed, and its energy and levels aren't settled. The closed shell at a charge of −2 came out unstable beside a stable open one, from whose structure it wasn't started. So a lower form or spin of it may have been missed, and its energy and levels aren't settled. That charge may be the lowest in mid-gap, so the energy there isn't settled. With the Fermi level at the conduction-band bottom, Al on Si's site and a distant vacancy of Al together cost 4.3 eV less, so there this vacancy may turn into such a pair.", "These numbers aren't settled, and are only for information. The charges that came out stable are +2, +1, −3 and −4. With the Fermi level at the valence-band top, the formation energy came out at 5.76 eV at a charge of 0 and 8.60 eV at −2. Counted from the valence-band top, the runs put the level (+1/−3) at 1.30 eV. In mid-gap the formation energy came out at 5.17 eV.", "No growth is in equilibrium with so unstable a crystal. Its own atoms' chemical potentials are on average 0.05 eV higher than those that are used, and one element's may be many times that, which would shift the formation energies, but not the levels.", "The size correction reaches 1.7 eV, so the energy at a charge of −4 is less sure. Its structure at a charge of 0 isn't described here, and may differ by bonds that are broken or made. At a charge of +1 and +2 it has in effect become C on Si's site beside a vacancy of C. No barrier to that change was calculated, so a plain vacancy may persist, with other levels. Only the nearest neighbours are listed, so longer bonds may be left out.", "The remaining notes are on the crystal's structure and ground state.", "Learned potentials relaxed some other structures of this formula and put them higher, and DFT didn't calculate them, so one may still be lower."]}, "run_times": {"this_property": ["Our DFT code, r²SCAN single point (18 atoms, 98 k-points): 9 s on 4 vCPUs (Intel Xeon).", "Our DFT code, HSE06 single point (18 atoms, 128 k-points): 42 s on 16 vCPUs (AMD EPYC).", "Our DFT code, r²SCAN single point with band energies (18 atoms, 162 k-points, bands at 4 k-points): 12 s on 4 vCPUs (AMD EPYC).", "Our DFT code, r²SCAN DFPT Γ-point phonons, permittivity and Born charges with their ground state (18 atoms, 128 k-points, further k-points of its own for the field's response): 30 s on 16 vCPUs (AMD EPYC).", "pydefect, finite-size charge corrections, 44 runs: 2 to 3 s each on 4 vCPUs, summing to 2.0 min.", "Its runs, timed or not, include those on the perfect crystal, and any on an element, but not those behind its hull of competing phases."]}}